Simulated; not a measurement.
{"formula": "Sr3SbBO3", "space_group": "P6_3/mmc", "property": "point defect", "of": {"defect": "O vacancy"}, "method": {"name": "DD-RSH-CAM supercell at one k-point, with the atoms held where r²SCAN left them after a search in PBEsol, and corrected for its size", "program": "VASP 6.6.1, with our DFT code for the band gap and the permittivities, and pydefect 0.10.1 for the correction", "known_error": "Seven anion vacancies' levels were 0.2 eV from measured ones on average."}, "notes": ["Charges from +2 to −2 were calculated, in a supercell of 64 atoms whose images lie 10.7 Å apart. There, at one mean-value k-point, away from Γ, VASP relaxed eight defect structures with PBEsol, and then, with r²SCAN, the best at each charge that the defect held. A relaxation stops, often at its first step in the second functional, once it is predicted to gain under 4 meV more in the first or 8 meV in the second, and that gain is counted. One that runs out of steps may have up to 50 meV left. The size correction (after Kumagai and Oba) uses a static permittivity of 10.4 to 11.3 by axis.", "The remaining notes are on the crystal's structure and ground state.", "The gap in r²SCAN is typically 20 to 30% too narrow, by our tests.", "With spin–orbit coupling a gap in r²SCAN is usually too narrow, so it needn't be nearer the real one than the gap without."], "caution": "Some of these results are doubtful; see the notes after them.", "structure": {"cell": {"a": 5.344, "c": 13.673}, "sites": [["Sr", "2b", 0, 0, 0.25], ["Sr", "4f", "1/3", "2/3", 0.6112], ["Sb", "2a", 0, 0, 0], ["B", "2c", "1/3", "2/3", 0.25], ["O", "6h", 0.4829, 0.9658, 0.25]], "relaxed_in": "r²SCAN", "starting_structure": "a calculated one, made by putting other elements into a structure from the Materials Project or the Crystallography Open Database and relaxing it with the learned potential PET-OMat"}, "values": {"host_band_gap_eV": 3.51}, "ground_state": {"method": "r²SCAN", "program": "our DFT code", "energy_above_hull_meV_per_atom": 0, "magnetic_order": "none"}, "notes_on_the_results": {"notes": ["VASP then ran DD-RSH-CAM on five of the defect's structures and on the perfect cell, with the atoms held. Those are the states that were stable in r²SCAN or might become so, and the hybrid hasn't tested any other charge. The valence-band top is the perfect cell's highest level, moved by r²SCAN's step from its k-point to the true top, and the gap of 3.5 eV is DD-RSH-CAM's by our DFT code. These values leave out spin–orbit coupling, which narrows the ground state's gap by 0.15 eV. DD-RSH-CAM's share of exact exchange falls from 100% at short range to 21% at long range, which is the inverse of the crystal's electronic permittivity, and is half way between at 0.4 Å.", "As the Fermi level rises through the gap, the defect's charge goes from +2 to +1, then 0. (+2/+1) lies 1.03 eV above the valence-band top and 2.48 eV below the conduction-band bottom. (+1/0) lies 1.53 eV above the valence-band top and 1.98 eV below the conduction-band bottom. No negative state was found to be stable in the gap (though the crossing (0/−1) lies only 0.09 eV inside the conduction band).", "Counting from the valence-band top, the study from r²SCAN's energies, in HSE06's gap of 2.9 eV, has (+2/+1) at 0.39 eV; (+1/0) at 0.97 eV. That puts (+2/+1) 2.53 eV and (+1/0) 1.96 eV below HSE06's conduction-band bottom.", "At a charge of +2, its nearest B (at first 1.38 Å away) moves about 0.45 Å outwards. At a charge of +1, with one unpaired electron and 80% of the atoms' spin on one B and two O, its nearest B (at first 1.38 Å away) moves about 0.1 Å outwards. At a charge of 0, its nearest B (at first 1.38 Å away) moves about 0.1 Å inwards.", "At a charge of +2, DD-RSH-CAM leaves a force of 0.9 eV/Å, net of any in the perfect cell, on an atom, so that state might gain up to some tenths of an eV by relaxing.", "In the study in r²SCAN, the last hole at a charge of +2 is bound hardly more deeply, if at all, than one that traps itself in the perfect crystal, which gains 0.32 eV with its self-interaction avoided. So it may belong or pass to the host, and that charge may not be stable. In our tests on nine oxides of Zn, Cd or main-group metals, DD-RSH-CAM's gap was always wider than the measured one, by 0.7 eV on average. So this gap may be too wide, and levels may lie nearer one edge or both than is given."]}, "run_times": {"this_property": ["Our DFT code, r²SCAN DFPT permittivity and Born charges with their ground state (16 atoms, 50 k-points, further k-points of its own for the field's response): 62 s on 4 vCPUs (AMD EPYC).", "Our DFT code, RPA@r²SCAN dielectric matrix at one q-point with its ground state (16 atoms, 4 k-points, 1,411 empty bands, 150 eV screening cutoff): 35 s on 16 vCPUs (AMD EPYC).", "Our DFT code, DD-RSH-CAM single point (16 atoms, 50 k-points): 54 s on 16 vCPUs (AMD EPYC).", "Our DFT code, DD-RSH-CAM's screened stand-in single point with band energies (16 atoms, 50 k-points, bands at 3 k-points): 80 s on 16 vCPUs (Intel Xeon).", "Our DFT code, r²SCAN single point (16 atoms, 50 k-points): 6 s on 4 vCPUs (AMD EPYC 9R45).", "Our DFT code, HSE06 single point with band energies (16 atoms, 50 k-points, bands at 3 k-points): 56 s on 16 vCPUs (AMD EPYC).", "Our DFT code, r²SCAN single point with band energies (16 atoms, 108 k-points, bands at 4 k-points): 11 s on 4 vCPUs (Intel Xeon Platinum 8375C).", "Our DFT code, r²SCAN DFPT Γ-point phonons, permittivity and Born charges with their ground state (16 atoms, 50 k-points, further k-points of its own for the field's response): 5.2 min on 4 vCPUs (Intel Xeon Platinum 8175M).", "pydefect, finite-size charge corrections, 15 runs: 2 to 4 s each on 4 vCPUs, summing to 38 s.", "Its runs, timed or not, include those on the perfect crystal, and the semilocal search for the defect's structures."]}}